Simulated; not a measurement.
{"formula": "LaVO4", "space_group": "P2_1/c", "property": "thermal expansion", "method": {"name": "the quasi-harmonic approximation to first order (Grüneisen's relation), by finite displacements in r²SCAN", "program": "The DFT code for the forces and stresses, with our own scripts for the phonons and their sums", "known_error": "In our test of r²SCAN on 31 insulators without moments, mostly simple and all bonded in three dimensions, the mean coefficient near 300 K was typically 9% from the measured one, and nine in ten were within 20%, while the seven whose axes were compared, all uniaxial, were typically 1 × 10⁻⁶/K off along an axis and 4 at worst, which a crystal that expands more may exceed."}, "notes": ["The phonons are frozen waves at 4 special wavevectors, in supercells of up to 48 atoms, with the crystal pulled and pushed by up to 0.8%.", "The modes and the stiffness are kept as at 0 K, so above 300 K a real crystal's coefficient usually rises further than these do.", "The full quasi-harmonic approximation, which lets the crystal soften as it swells and here, as a simplification, takes each frequency as a straight line in the strain, tends to overshoot in insulators.", "The listed modes are at the volume of 0 K, and their Grüneisen parameters are for pressure from all sides. A single mode's is less sure than a group's, above all at a low frequency.", "Left out are defects, melting and other changes of phase, and any anharmonicity beyond the modes' shift with strain.", "A mean coefficient is over the directions, and at one temperature unless a range is named. The bulk moduli are Reuss's bound. Those at 0 and 300 K are the static lattice's at those temperatures' volumes, so they have only the softening that comes from swelling. The modes are grouped by frequency, and their Grüneisen parameters are weighted by heat capacity. Those, the thermal pressures and any compliances are at the volume of 0 K with zero-point motion, and the mean coefficient is the thermal pressure over three times the modulus there.", "Wavevectors q are in the reciprocal axes of the conventional cell.", "The remaining notes are on the crystal's structure and ground state.", "A real form can lie above another if it is made at high pressure or temperature. DFT can also misrank two forms, as r²SCAN puts rutile above anatase, and hcp Co above bcc.", "In our tests on thirteen oxides of pentavalent V, the gap in r²SCAN was from 13% narrower than the measured one to 30% wider, and more often wider."], "caution": "The crystal's structure or ground state is in some doubt; see the notes after the results.", "structure": {"cell": {"a": 6.724, "b": 7.29, "c": 8.4, "beta": 125.73}, "sites": [["La", "4e", 0.1756, 0.1564, 0.2781], ["V", "4e", 0.3138, 0.6649, 0.1988], ["O", "4e", 0.1116, 0.6562, 0.6141], ["O", "4e", 0.1814, 0.0016, 0.7541], ["O", "4e", 0.3424, 0.6054, 0.0181], ["O", "4e", 0.391, 0.2202, 0.1183]], "relaxed_in": "r²SCAN", "starting_structure": "a measured one from the Crystallography Open Database"}, "values": {"mean_linear_expansion_at_300_K_1e-6_per_K": 8.2, "expansion_by_axis_at_300_K_1e-6_per_K": {"a": 11.6, "b": 6.0, "c": 8.8}, "principal_expansions_at_300_K_1e-6_per_K": [6.0, 7.0, 11.6], "mean_linear_expansion_by_temperature_1e-6_per_K": {"100 K": 4.7, "200 K": 7.2, "300 K": 8.2, "400 K": 8.7, "500 K": 9.0, "700 K": 9.3, "1000 K": 9.5, "1300 K": 9.6}, "mean_linear_expansion_from_300_to_1000_K_1e-6_per_K": 9.2, "fully_quasi_harmonic_expansion_at_300_K_1e-6_per_K": 8.5, "mean_gruneisen_parameter_at_300_K": 1.12, "mean_frequency_by_third_of_the_modes_cm-1": {"lowest": 123, "middle": 283, "highest": 701}, "gruneisen_parameter_by_third_of_the_modes": {"lowest": 1.4, "middle": 1.1, "highest": 0.6}, "part_of_mean_expansion_by_third_of_the_modes_1e-6_per_K": {"lowest": 4.3, "middle": 3.0, "highest": 0.9}, "thermal_pressure_at_300_K_MPa_per_K": 2.5, "zero_point_swelling_percent_of_volume": 0.58, "volume_at_300_K_Å3_per_atom": 14.07, "density_at_300_K_g_per_cm3": 4.99, "static_bulk_modulus_GPa": 105, "bulk_modulus_at_0_K_GPa": 102, "bulk_modulus_at_300_K_GPa": 100, "heat_capacity_at_constant_pressure_at_300_K_J_per_K_mol_atoms": 19.0, "specific_heat_at_300_K_J_per_g_K": 0.449, "calculated_wavevectors": [{"at": "q = (0, 1/2, 0)", "percent_of_zone": 25.0, "modes_as_cm-1_and_gruneisen_parameter": [[49, -0.3], [49, -0.3], [62, 1.2], [62, 1.2], [77, -0.1], [77, -0.1], [100, 1.5], [100, 1.5], [107, 2.0], [107, 2.0], [110, 1.1], [110, 1.1], [123, 0.2], [123, 0.2], [135, 0.9], [135, 0.9], [145, 2.3], [145, 2.3], [147, 2.4], [147, 2.4], [159, 1.5], [159, 1.5], [186, 2.22], [186, 2.22], [205, 1.28], [205, 1.28], [207, 1.45], [207, 1.45], [210, 1.8], [210, 1.8], [223, 1.93], [223, 1.93], [241, 1.22], [241, 1.22], [254, 1.73], [254, 1.73], [286, 0.14], [286, 0.14], [323, 0.22], [323, 0.22], [335, 0.53], [335, 0.53], [357, 0.56], [357, 0.56], [370, 0.84], [370, 0.84], [382, 0.71], [382, 0.71], [394, 0.85], [394, 0.85], [415, 0.75], [415, 0.75], [438, 0.53], [438, 0.53], [460, 0.64], [460, 0.64], [789, 0.56], [789, 0.56], [794, 0.5], [794, 0.5], [813, 0.61], [813, 0.61], [822, 0.55], [822, 0.55], [847, 0.56], [847, 0.56], [872, 0.45], [872, 0.45], [878, 0.5], [878, 0.5], [900, 0.45], [900, 0.45]]}, {"at": "q = (0, 1/2, 1/2)", "percent_of_zone": 25.0, "modes_as_cm-1_and_gruneisen_parameter": [[55, -1.9], [55, -1.9], [75, 1.1], [75, 1.1], [83, 3.5], [83, 3.5], [96, 2.2], [96, 2.2], [107, 0.5], [107, 0.5], [115, 2.4], [115, 2.4], [129, 0.4], [129, 0.4], [132, 0.8], [132, 0.8], [160, 0.6], [160, 0.6], [165, 1.3], [165, 1.3], [170, 1.86], [170, 1.86], [174, 2.05], [174, 2.05], [190, 1.43], [190, 1.43], [203, 2.48], [203, 2.48], [212, 1.99], [212, 1.99], [220, 2.0], [220, 2.0], [227, 0.92], [227, 0.92], [243, 1.76], [243, 1.76], [312, 0.24], [312, 0.24], [312, 0.25], [312, 0.25], [341, 0.49], [341, 0.49], [350, 0.5], [350, 0.5], [371, 0.98], [371, 0.98], [376, 0.65], [376, 0.65], [407, 0.68], [407, 0.68], [412, 0.94], [412, 0.94], [445, 0.61], [445, 0.61], [449, 0.5], [449, 0.5], [786, 0.54], [786, 0.54], [786, 0.59], [786, 0.59], [808, 0.58], [808, 0.58], [815, 0.51], [815, 0.51], [869, 0.52], [869, 0.52], [871, 0.56], [871, 0.56], [882, 0.43], [882, 0.43], [896, 0.51], [896, 0.51]]}, {"at": "q = (1/2, 1/2, 1/2)", "percent_of_zone": 25.0, "modes_as_cm-1_and_gruneisen_parameter": [[70, 0.9], [70, 0.9], [85, 1.6], [85, 1.6], [91, 2.2], [91, 2.2], [99, 2.3], [99, 2.3], [115, -0.2], [115, -0.2], [117, 0.7], [117, 0.7], [134, 1.3], [134, 1.3], [139, 2.3], [139, 2.3], [150, 2.0], [150, 2.0], [159, 1.8], [159, 1.8], [176, 1.3], [176, 1.3], [183, 1.77], [183, 1.77], [192, 0.71], [192, 0.71], [205, 1.64], [205, 1.64], [208, 1.86], [208, 1.86], [222, 1.92], [222, 1.92], [253, 1.22], [253, 1.22], [255, 1.34], [255, 1.34], [291, 0.43], [291, 0.43], [317, 0.36], [317, 0.36], [352, 0.31], [352, 0.31], [354, 0.22], [354, 0.22], [371, 0.93], [371, 0.93], [376, 0.83], [376, 0.83], [383, 0.82], [383, 0.82], [390, 0.73], [390, 0.73], [447, 0.64], [447, 0.64], [464, 0.67], [464, 0.67], [783, 0.55], [783, 0.55], [790, 0.57], [790, 0.57], [805, 0.54], [805, 0.54], [826, 0.58], [826, 0.58], [835, 0.58], [835, 0.58], [873, 0.5], [873, 0.5], [876, 0.47], [876, 0.47], [922, 0.42], [922, 0.42]]}, {"at": "q = (1/2, 1/2, 0)", "percent_of_zone": 25.0, "modes_as_cm-1_and_gruneisen_parameter": [[76, 2.9], [76, 2.9], [88, 1.6], [88, 1.6], [95, 0.8], [95, 0.8], [102, 2.6], [102, 2.6], [114, 1.2], [114, 1.2], [116, 1.8], [116, 1.8], [131, 1.1], [131, 1.1], [140, 1.9], [140, 1.9], [144, 1.0], [144, 1.0], [162, 0.9], [162, 0.9], [172, 1.27], [172, 1.27], [182, 1.66], [182, 1.66], [198, 1.95], [198, 1.95], [205, 1.43], [205, 1.43], [221, 1.34], [221, 1.34], [227, 1.35], [227, 1.35], [228, 1.83], [228, 1.83], [265, 1.45], [265, 1.45], [300, 0.4], [300, 0.4], [319, 0.33], [319, 0.33], [342, 0.66], [342, 0.66], [363, 0.75], [363, 0.75], [366, 0.38], [366, 0.38], [382, 0.73], [382, 0.73], [387, 0.84], [387, 0.84], [395, 0.8], [395, 0.8], [438, 0.55], [438, 0.55], [461, 0.58], [461, 0.58], [781, 0.55], [781, 0.55], [795, 0.57], [795, 0.57], [796, 0.54], [796, 0.54], [801, 0.6], [801, 0.6], [857, 0.55], [857, 0.55], [871, 0.44], [871, 0.44], [886, 0.51], [886, 0.51], [920, 0.48], [920, 0.48]]}]}, "measured": ["The measured bulk modulus is 106 GPa, at room temperature, by x-ray diffraction under pressure (quoted by Errandonea and Garg, arXiv:1805.12418, 2018).", "Measured: bulk modulus 106 GPa (equation of state).", "Measured: bulk modulus 99 GPa (equation of state).", "Measured: linear thermal expansion coefficient 9.74 10⁻⁶/K (303 to 1173 K, high-temperature powder XRD).", "Measured: volume 13.91 Å³/atom (diffraction)."], "ground_state": {"method": "r²SCAN", "program": "dft", "energy_above_hull_meV_per_atom": 10, "magnetic_order": "none"}, "notes_on_the_results": {"notes": ["As a check, a set that samples the zone more coarsely (one special wavevector, in a supercell of 48 atoms) gives a mean coefficient of 7.7 × 10⁻⁶/K and a mean Grüneisen parameter of 1.05, both at 300 K. In one direction the two sets' coefficients differ by up to 1.1 × 10⁻⁶/K. Both sets were chosen from the lattice alone, since none of the learned potentials could guide the choice.", "In the coarser set of wavevectors, the Grüneisen parameters of the groups of modes differ by up to 0.14, and their mean frequencies by up to 5%.", "Modes with a negative Grüneisen parameter cancel 2% of what the rest adds to the mean coefficient. In the coarser set that share is 1%.", "In so low a symmetry the expansion's principal directions needn't be the cell's axes. That of the lowest coefficient lies at 90° to a, 0° to b and 90° to c, and that of the highest at 3° to a, 90° to b and 51° to c. At the rate that holds at 300 K, β changes by +0.14° for each 1000 K.", "In DFT the crystal has no imaginary mode at the wavevectors that were calculated for these numbers, at the volume that it has at rest. But in the learned potentials PET-MAD and PET-OMat, which relax the structure in place of DFT, the crystal has imaginary modes of 44i and 35i cm⁻¹ at rest or under a slight strain. None of the distortions that DFT tried, which a separate search in learned potentials chose and which were frozen in with nothing relaxed, lowers its energy by as much as 0.3 meV per atom. If it has a very soft mode after all, so few wavevectors miss what that adds.", "A separate calculation of its harmonic spectrum, by frozen waves, found no imaginary mode at its own wavevectors.", "The remaining notes are on the crystal's structure and ground state.", "The crystal lies 10 meV per atom above another structure of this formula, one from the Materials Project in space group I4_1/amd."]}, "run_times": {"this_property": ["The learned potential PET-MAD, relaxation, and quasi-harmonic phonons in supercells (24-atom unit cell): 3.4 min on 16 vCPUs (Intel Xeon).", "The learned potential PET-OMat, relaxation, and quasi-harmonic phonons in supercells (24-atom unit cell): 1.9 min on 16 vCPUs (Intel Xeon).", "The learned potential PET-MAD, search for soft phonons and shears in small supercells, with nothing relaxed (24-atom unit cell, 8 irreducible q-points): 85 s on 4 vCPUs (AMD EPYC).", "The learned potential PET-OMat, search for soft phonons and shears in small supercells, with nothing relaxed (24-atom unit cell, 8 irreducible q-points): 57 s on 4 vCPUs (AMD EPYC).", "r²SCAN single point, 649 runs: from 7 s (24 atoms, 72 k-points) to 42 s (48 atoms, 3×3×3 k-mesh) on 16 vCPUs (AMD EPYC), summing to 3.4 h.", "Together these used 56 vCPU-hours."]}}